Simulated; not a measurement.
{"material": "amorphous AlErO₃ on monolayer MoTe₂", "family": "amorphous insulators on monolayer channels", "design": {"channel": "MoTe2", "host": "Al", "guest": "Er", "share": 0.5, "nitrogen": 0}, "what": "one periodic stack of amorphous AlErO₃ and monolayer MoTe₂, with two interfaces", "formula": "Al30Er30Mo12H8O94Te24", "method": "A stack is periodic, with one perfect trigonal prismatic sheet of 12 formula units between the two faces of a film of the insulator. The film was melted and quenched alone by the learned potential PET-MAD, with every mass set to 25 u, and four hydrogens on each face, which extra anions balance (two H₂O in an oxide). Restraints kept it within 21 Å, the anions apart, and each hydrogen on an anion near its face. That potential, with D3's dispersion, laid the sheet on the film and set the stack's height. Then r²SCAN+rVV10 relaxed its atoms for up to about eight steps at Γ, and r²SCAN at one other k-point lined up the sheet and the film's middle by the potentials at their atoms. The insulator's edges are medians over 6 cells of the glass alone, which PET-MAD quenched and r²SCAN relaxed. They are from PBE0 with 1/ε∞ of exact exchange, in one snapshot of PET-MAD's zero-point and 300 K vibrations. The sheet is cut from the 2H crystal, as r²SCAN+rVV10 relaxes that. Its edges are the free sheet's in HSE06, each moved as spin–orbit coupling moves r²SCAN's. The code is our DFT code, but for the crystal, the spin–orbit shifts and the glass's ε∞, which are VASP's.", "check_against_measurements": {"summary": "This method failed its check, against 20 barriers for holes by photoemission on MoS₂ and WS₂ of one or more layers. A change of insulator was 1.31 eV off (root mean square), where 0.5 was allowed and predicting no change gives 1.28. The values were 1.0 eV off, and the worst, one each of TiO₂ and ZnO, 2.5 eV. Three changes of channel on silica were 0.95 eV off, against 0.57. Six conduction edges by internal photoemission were from 0.4 eV too low to 1.4 eV too high. These figures are from before hydrogen was tethered to the anions in the melt. The channel's gap, which the barrier for electrons subtracts, is unchecked, as are the density, the permittivity and the bonds.", "properties": {}}, "known_limit": "Where our DFT code holds a lanthanide's 4f shell in the core, it uses pslibrary's PAW files with an added f projector. That projector was set by agreement with VASP, so a repeat in VASP isn't wholly independent.", "caveats": ["The barriers rest on the dipoles of the film's faces, which the potential and the assumed amount of hydrogen set, and the standard errors leave that out. The potential feels no long-range field, and nothing keeps a film unpolarised. So a stack's barriers are for the film's middle, between faces whose own can differ by 2 eV. An insulator that is grown on a sheet may meet it quite differently, and its screening of the sheet's gap isn't included.", "A stack has a gap if r²SCAN gives it over 0.3 eV at its one k-point. The others are averaged in, and the mean is unsound if they are the majority.", "The learned potential treated Er as Y. DFT has Er with its 4f shell in the core, so the edges leave out any 4f levels.", "By our own rule, a cell is partly crystallised if its cations' strongest Bragg peak is over half a perfect crystal's. Glassy ones have 0.15 to 0.4 of it, and some lie between.", "The hybrid's gaps of these glasses can miss those of real films by about 2 eV either way. Silica's is 9.9 eV against a measured 8.9 (Afanas'ev and Stesmans, 2000).", "The quick quench leaves defects in some films, such as molecules of water, or silicon with under four anions."], "this_stack": {"electron_barrier_ev": 1.799, "hole_barrier_ev": 3.211, "r2scan_gap_at_one_k_point_ev": 1.479}, "mean_of_all_stacks": {"electron_barrier_ev": 2.323, "hole_barrier_ev": 2.687, "percent_with_a_gap": 100.0}, "partly_crystallised": false, "strongest_bragg_peak_of_the_cations": 0.202, "closest_pair_across_without_hydrogen": {"atoms": "Te–O", "angstrom": 3.25}, "hydrogens_on_no_anion": 0, "quench_ps": 14.7, "structure_from_learned_potential": {"lattice_angstrom": [[12.271, 0.0, 0.0], [-6.135, 10.627, 0.0], [0.0, 0.0, 26.082]], "sites_fractional": [["Mo", 0.1778, 0.668, 0.0629], ["Te", 0.8456, 0.3347, 0.9959], ["Te", 0.8443, 0.3354, 0.1334], ["Mo", 0.3449, 0.0015, 0.0615], ["Te", 0.0116, 0.6643, 0.9926], ["Te", 0.0136, 0.6724, 0.1317], ["Mo", 0.1766, 0.1662, 0.0631], ["Te", 0.843, 0.8334, 0.9915], ["Te", 0.8461, 0.8331, 0.1244], ["Mo", 0.3429, 0.501, 0.0642], ["Te", 0.0138, 0.1717, 0.9939], ["Te", 0.0092, 0.1635, 0.1323], ["Mo", 0.5103, 0.8336, 0.0623], ["Te", 0.1767, 0.4996, 0.9948], ["Te", 0.1771, 0.5029, 0.1334], ["Mo", 0.5118, 0.3352, 0.0636], ["Te", 0.1801, 0.0038, 0.9917], ["Te", 0.1777, 0.9986, 0.1299], ["Mo", 0.6748, 0.6646, 0.0606], ["Te", 0.3427, 0.3344, 0.9958], ["Te", 0.3436, 0.3331, 0.1323], ["Mo", 0.8441, 0.0032, 0.0608], ["Te", 0.5069, 0.6646, 0.9932], ["Te", 0.5129, 0.6688, 0.1314], ["Mo", 0.6776, 0.1683, 0.064], ["Te", 0.3435, 0.8329, 0.9931], ["Te", 0.3452, 0.8359, 0.1309], ["Mo", 0.8468, 0.503, 0.0641], ["Te", 0.513, 0.1698, 0.994], ["Te", 0.5091, 0.1667, 0.132], ["Mo", 0.0148, 0.8344, 0.0592], ["Te", 0.6806, 0.4998, 0.9944], ["Te", 0.6784, 0.5035, 0.1319], ["Mo", 0.0115, 0.3344, 0.0647], ["Te", 0.6744, 0.0018, 0.9938], ["Te", 0.678, 0.9993, 0.1312], ["O", 0.6462, 0.6768, 0.5181], ["Al", 0.398, 0.6474, 0.619], ["Al", 0.0125, 0.1932, 0.6492], ["O", 0.7935, 0.616, 0.6073], ["O", 0.3295, 0.3109, 0.5903], ["Al", 0.5899, 0.8422, 0.3676], ["O", 0.4122, 0.1676, 0.3862], ["O", 0.2075, 0.9075, 0.8415], ["Er", 0.8779, 0.5117, 0.5577], ["O", 0.0919, 0.1021, 0.851], ["O", 0.991, 0.0408, 0.6358], ["O", 0.237, 0.0434, 0.5963], ["O", 0.0768, 0.5708, 0.5842], ["O", 0.6731, 0.5595, 0.7838], ["O", 0.745, 0.9882, 0.6849], ["O", 0.9455, 0.2731, 0.6829], ["Al", 0.0995, 0.535, 0.7904], ["Al", 0.117, 0.9722, 0.8259], ["Al", 0.2894, 0.3706, 0.6444], ["O", 0.1632, 0.2387, 0.672], ["O", 0.2847, 0.689, 0.6555], ["O", 0.1959, 0.1908, 0.3005], ["O", 0.2237, 0.7058, 0.2436], ["O", 0.6235, 0.7532, 0.8425], ["O", 0.0202, 0.6329, 0.6751], ["O", 0.6299, 0.8273, 0.3059], ["Al", 0.003, 0.1804, 0.4513], ["O", 0.8918, 0.9001, 0.332], ["Er", 0.4128, 0.8563, 0.7032], ["O", 0.0098, 0.5414, 0.427], ["Al", 0.6801, 0.8377, 0.6562], ["Al", 0.4932, 0.7458, 0.808], ["O", 0.4432, 0.5908, 0.7833], ["O", 0.0235, 0.2203, 0.7787], ["Al", 0.9261, 0.897, 0.6031], ["O", 0.3563, 0.145, 0.6807], ["O", 0.881, 0.1174, 0.2753], ["O", 0.6835, 0.2048, 0.4956], ["O", 0.1509, 0.7002, 0.7754], ["Er", 0.8213, 0.3879, 0.4381], ["Er", 0.822, 0.546, 0.3137], ["O", 0.5954, 0.8783, 0.4942], ["Er", 0.5323, 0.5288, 0.3651], ["Al", 0.9235, 0.0031, 0.8423], ["Al", 0.5787, 0.2576, 0.3599], ["O", 0.2523, 0.4814, 0.6167], ["O", 0.8571, 0.0957, 0.4874], ["O", 0.4916, 0.1936, 0.5797], ["Al", 0.3935, 0.0737, 0.6287], ["O", 0.3899, 0.9545, 0.7696], ["Er", 0.6599, 0.0463, 0.443], ["O", 0.4247, 0.0207, 0.4968], ["O", 0.5251, 0.8098, 0.6407], ["O", 0.9678, 0.6072, 0.2551], ["O", 0.2992, 0.3755, 0.3838], ["Er", 0.1528, 0.0297, 0.6823], ["O", 0.665, 0.4202, 0.3774], ["Er", 0.4691, 0.6491, 0.4794], ["Er", 0.468, 0.1462, 0.7437], ["O", 0.8955, 0.4069, 0.3226], ["O", 0.9695, 0.2815, 0.4129], ["Er", 0.8374, 0.2093, 0.5477], ["Al", 0.7235, 0.9867, 0.7527], ["O", 0.3734, 0.4531, 0.6988], ["O", 0.1622, 0.8243, 0.4229], ["O", 0.762, 0.1465, 0.7561], ["O", 0.3558, 0.9329, 0.5903], ["O", 0.7636, 0.492, 0.4881], ["O", 0.8227, 0.0004, 0.8888], ["O", 0.7598, 0.8269, 0.5992], ["Al", 0.5341, 0.1795, 0.5139], ["O", 0.2581, 0.5376, 0.4687], ["Al", 0.4814, 0.3333, 0.5918], ["Al", 0.656, 0.6243, 0.5803], ["O", 0.7143, 0.7491, 0.7011], ["O", 0.3924, 0.4543, 0.295], ["Al", 0.604, 0.4559, 0.4887], ["Er", 0.5086, 0.8998, 0.5646], ["Al", 0.147, 0.197, 0.7938], ["O", 0.0241, 0.2528, 0.5854], ["O", 0.1401, 0.8349, 0.5317], ["O", 0.7814, 0.3536, 0.6125], ["O", 0.1178, 0.3782, 0.317], ["Er", 0.1471, 0.4744, 0.3995], ["O", 0.2307, 0.0771, 0.4937], ["Er", 0.4922, 0.4422, 0.8246], ["O", 0.6971, 0.6331, 0.3127], ["Al", 0.0774, 0.6785, 0.3904], ["O", 0.5501, 0.3069, 0.7969], ["Al", 0.2396, 0.3414, 0.3211], ["Al", 0.8899, 0.6755, 0.6688], ["Er", 0.3306, 0.262, 0.4426], ["Er", 0.5787, 0.5493, 0.6992], ["O", 0.1816, 0.4975, 0.7431], ["O", 0.503, 0.0481, 0.6712], ["O", 0.5045, 0.2875, 0.4837], ["Al", 0.0902, 0.7499, 0.7255], ["O", 0.2943, 0.939, 0.3242], ["O", 0.8617, 0.8354, 0.4437], ["Er", 0.1437, 0.1486, 0.5575], ["O", 0.8336, 0.8542, 0.2412], ["Er", 0.8009, 0.7659, 0.7799], ["Er", 0.3547, 0.9582, 0.4012], ["O", 0.3928, 0.688, 0.5543], ["O", 0.6858, 0.0645, 0.5904], ["O", 0.974, 0.9485, 0.5397], ["Er", 0.0766, 0.5188, 0.2766], ["O", 0.5336, 0.2362, 0.2961], ["Er", 0.714, 0.1504, 0.6669], ["Er", 0.1473, 0.4628, 0.5371], ["Er", 0.1604, 0.7755, 0.6103], ["O", 0.5645, 0.8614, 0.758], ["Al", 0.3048, 0.4681, 0.7559], ["O", 0.5825, 0.463, 0.5553], ["O", 0.9384, 0.3948, 0.5135], ["Er", 0.7457, 0.4237, 0.7717], ["Al", 0.7004, 0.3942, 0.6581], ["O", 0.498, 0.4794, 0.4502], ["Er", 0.7753, 0.8769, 0.5075], ["O", 0.5314, 0.6071, 0.6232], ["Al", 0.9238, 0.266, 0.7535], ["O", 0.3676, 0.7601, 0.8319], ["Al", 0.8796, 0.9402, 0.3944], ["O", 0.5063, 0.9157, 0.3915], ["O", 0.9965, 0.823, 0.6348], ["Al", 0.2867, 0.8386, 0.8134], ["O", 0.5561, 0.388, 0.6508], ["O", 0.5102, 0.4189, 0.9024], ["O", 0.1287, 0.5242, 0.8538], ["O", 0.5315, 0.6941, 0.3978], ["O", 0.9401, 0.4185, 0.772], ["O", 0.8279, 0.9587, 0.7867], ["Al", 0.2796, 0.985, 0.5366], ["O", 0.1627, 0.6308, 0.3481], ["Er", 0.1045, 0.5068, 0.6643], ["Er", 0.3328, 0.118, 0.296], ["O", 0.6703, 0.2861, 0.7092], ["O", 0.0227, 0.071, 0.4148], ["O", 0.1435, 0.9698, 0.2545], ["O", 0.2888, 0.3412, 0.7945], ["O", 0.1427, 0.2602, 0.4891], ["Er", 0.1225, 0.797, 0.2827], ["O", 0.1623, 0.0667, 0.7664], ["Al", 0.7483, 0.7911, 0.2988], ["O", 0.9525, 0.8716, 0.8352], ["O", 0.7712, 0.5292, 0.6983], ["Er", 0.0565, 0.8938, 0.4695], ["O", 0.9794, 0.7036, 0.3495], ["O", 0.2109, 0.8732, 0.69], ["O", 0.9522, 0.7592, 0.7327], ["O", 0.7469, 0.9642, 0.3939], ["Er", 0.8662, 0.2294, 0.3393], ["Er", 0.0146, 0.0321, 0.2723], ["O", 0.6887, 0.2056, 0.3842], ["H", 0.4164, 0.4705, 0.2596], ["H", 0.8007, 0.0461, 0.2654], ["H", 0.3099, 0.7415, 0.2545], ["H", 0.7972, 0.8217, 0.2081], ["H", 0.5147, 0.3464, 0.9132], ["H", 0.2094, 0.5934, 0.8643], ["H", 0.8586, 0.0488, 0.9193], ["H", 0.6688, 0.8221, 0.8664]]}, "structure_after_r2scan": {"lattice_angstrom": [[12.271, 0.0, 0.0], [-6.135, 10.627, 0.0], [0.0, 0.0, 26.082]], "sites_fractional": [["Mo", 0.1843, 0.602, 0.0694], ["Te", 0.8679, 0.2851, 0.0075], ["Te", 0.8676, 0.2877, 0.1334], ["Mo", 0.3678, 0.9679, 0.0685], ["Te", 0.0337, 0.6163, 0.9962], ["Te", 0.0341, 0.6198, 0.1407], ["Mo", 0.1842, 0.1009, 0.0698], ["Te", 0.8658, 0.7839, 0.0041], ["Te", 0.8675, 0.7805, 0.1274], ["Mo", 0.3654, 0.4664, 0.0707], ["Te", 0.0342, 0.119, 0.998], ["Te", 0.0324, 0.114, 0.1417], ["Mo", 0.5468, 0.7838, 0.0702], ["Te", 0.1995, 0.4495, 0.998], ["Te", 0.1991, 0.4526, 0.1427], ["Mo", 0.5501, 0.2852, 0.0696], ["Te", 0.2019, 0.9537, 0.996], ["Te", 0.201, 0.9493, 0.1403], ["Mo", 0.6821, 0.5999, 0.0679], ["Te", 0.3656, 0.2836, 0.0082], ["Te", 0.3669, 0.2837, 0.1331], ["Mo", 0.8659, 0.9658, 0.0687], ["Te", 0.5302, 0.6176, 0.9975], ["Te", 0.5345, 0.618, 0.1416], ["Mo", 0.6852, 0.1045, 0.0703], ["Te", 0.3659, 0.7841, 0.0063], ["Te", 0.3658, 0.7854, 0.1323], ["Mo", 0.8673, 0.4683, 0.0693], ["Te", 0.5358, 0.1198, 0.9973], ["Te", 0.5324, 0.1181, 0.1417], ["Mo", 0.0514, 0.7847, 0.0671], ["Te", 0.701, 0.4508, 0.9966], ["Te", 0.7008, 0.4526, 0.1414], ["Mo", 0.0491, 0.2844, 0.0709], ["Te", 0.6962, 0.9504, 0.9986], ["Te", 0.6995, 0.9513, 0.1413], ["O", 0.6408, 0.687, 0.5159], ["Al", 0.3922, 0.6578, 0.616], ["Al", 0.007, 0.2018, 0.6468], ["O", 0.7902, 0.6238, 0.6038], ["O", 0.3229, 0.3191, 0.5874], ["Al", 0.5832, 0.8509, 0.3685], ["O", 0.4078, 0.1731, 0.391], ["O", 0.1989, 0.9116, 0.835], ["Er", 0.8773, 0.5202, 0.5559], ["O", 0.0858, 0.1076, 0.8455], ["O", 0.9893, 0.0507, 0.6332], ["O", 0.2334, 0.0561, 0.5949], ["O", 0.074, 0.5795, 0.5811], ["O", 0.666, 0.5656, 0.7786], ["O", 0.7381, 0.994, 0.6792], ["O", 0.9361, 0.2797, 0.6788], ["Al", 0.0941, 0.5406, 0.785], ["Al", 0.108, 0.9767, 0.8204], ["Al", 0.2831, 0.3797, 0.6413], ["O", 0.1582, 0.2486, 0.6693], ["O", 0.279, 0.6973, 0.6524], ["O", 0.1878, 0.2131, 0.2974], ["O", 0.2167, 0.7289, 0.2509], ["O", 0.623, 0.7642, 0.8358], ["O", 0.0159, 0.6413, 0.6705], ["O", 0.6243, 0.8365, 0.3071], ["Al", 0.9969, 0.1904, 0.4516], ["O", 0.8882, 0.9174, 0.3316], ["Er", 0.4061, 0.8654, 0.6991], ["O", 0.9937, 0.5556, 0.4295], ["Al", 0.6694, 0.8397, 0.6526], ["Al", 0.4892, 0.7516, 0.8024], ["O", 0.4398, 0.5952, 0.7792], ["O", 0.0172, 0.2285, 0.774], ["Al", 0.9222, 0.907, 0.6008], ["O", 0.3524, 0.1514, 0.6795], ["O", 0.8857, 0.148, 0.2775], ["O", 0.6811, 0.2163, 0.4936], ["O", 0.147, 0.7062, 0.7699], ["Er", 0.8079, 0.396, 0.4386], ["Er", 0.8213, 0.5641, 0.3203], ["O", 0.5899, 0.8877, 0.4934], ["Er", 0.5295, 0.5396, 0.3661], ["Al", 0.9174, 0.0105, 0.8364], ["Al", 0.5698, 0.2657, 0.3616], ["O", 0.2468, 0.4907, 0.613], ["O", 0.8491, 0.1055, 0.4869], ["O", 0.4881, 0.2032, 0.579], ["Al", 0.3885, 0.0814, 0.6269], ["O", 0.3857, 0.9631, 0.7648], ["Er", 0.6546, 0.0538, 0.4439], ["O", 0.4198, 0.0315, 0.4965], ["O", 0.5179, 0.8221, 0.6366], ["O", 0.9627, 0.6236, 0.2626], ["O", 0.3239, 0.3724, 0.379], ["Er", 0.1502, 0.0389, 0.6783], ["O", 0.6625, 0.4287, 0.3797], ["Er", 0.4622, 0.657, 0.4781], ["Er", 0.4688, 0.1542, 0.7394], ["O", 0.8997, 0.4254, 0.3304], ["O", 0.9619, 0.2897, 0.4121], ["Er", 0.8323, 0.2201, 0.5462], ["Al", 0.717, 0.9912, 0.747], ["O", 0.371, 0.463, 0.6945], ["O", 0.1592, 0.8424, 0.4267], ["O", 0.7536, 0.1505, 0.751], ["O", 0.3472, 0.939, 0.5885], ["O", 0.7593, 0.502, 0.4891], ["O", 0.8179, 0.0145, 0.8818], ["O", 0.7552, 0.8339, 0.596], ["Al", 0.532, 0.19, 0.5135], ["O", 0.2481, 0.5434, 0.4661], ["Al", 0.4752, 0.3419, 0.5902], ["Al", 0.6537, 0.6379, 0.5787], ["O", 0.709, 0.7554, 0.698], ["O", 0.399, 0.4848, 0.2958], ["Al", 0.6015, 0.4713, 0.4895], ["Er", 0.501, 0.9083, 0.5625], ["Al", 0.1399, 0.2033, 0.7888], ["O", 0.0181, 0.2611, 0.5827], ["O", 0.1303, 0.8475, 0.5313], ["O", 0.7768, 0.3621, 0.608], ["O", 0.1383, 0.4186, 0.3239], ["Er", 0.1236, 0.4901, 0.4014], ["O", 0.2254, 0.0907, 0.4935], ["Er", 0.4868, 0.4469, 0.8195], ["O", 0.699, 0.6489, 0.3148], ["Al", 0.0676, 0.6974, 0.3955], ["O", 0.5454, 0.3161, 0.7904], ["Al", 0.2479, 0.3655, 0.3209], ["Al", 0.8843, 0.6826, 0.6653], ["Er", 0.3361, 0.2753, 0.4441], ["Er", 0.5742, 0.5562, 0.697], ["O", 0.177, 0.5037, 0.7375], ["O", 0.4993, 0.0552, 0.6684], ["O", 0.5054, 0.3015, 0.4843], ["Al", 0.0843, 0.7578, 0.7215], ["O", 0.2836, 0.9533, 0.3291], ["O", 0.8555, 0.8446, 0.4441], ["Er", 0.1381, 0.1585, 0.556], ["O", 0.8297, 0.8766, 0.2393], ["Er", 0.7937, 0.7716, 0.776], ["Er", 0.3503, 0.9683, 0.4035], ["O", 0.3901, 0.6986, 0.5512], ["O", 0.6766, 0.0749, 0.5863], ["O", 0.9685, 0.9624, 0.5375], ["Er", 0.0771, 0.5427, 0.2831], ["O", 0.5156, 0.2437, 0.2992], ["Er", 0.708, 0.1559, 0.6632], ["Er", 0.1394, 0.466, 0.5349], ["Er", 0.1528, 0.7832, 0.6073], ["O", 0.5567, 0.8657, 0.7513], ["Al", 0.3, 0.4739, 0.7518], ["O", 0.5743, 0.4754, 0.5553], ["O", 0.9347, 0.4028, 0.5115], ["Er", 0.739, 0.4317, 0.7664], ["Al", 0.6951, 0.4011, 0.6541], ["O", 0.4936, 0.4913, 0.4511], ["Er", 0.7681, 0.8862, 0.5064], ["O", 0.5319, 0.6251, 0.6228], ["Al", 0.9152, 0.2723, 0.7493], ["O", 0.3639, 0.7673, 0.8255], ["Al", 0.8737, 0.9497, 0.3948], ["O", 0.5012, 0.9265, 0.3927], ["O", 0.9921, 0.8319, 0.6319], ["Al", 0.2818, 0.8451, 0.808], ["O", 0.5505, 0.3965, 0.6492], ["O", 0.5049, 0.4486, 0.8975], ["O", 0.1277, 0.5267, 0.8475], ["O", 0.5253, 0.7024, 0.3985], ["O", 0.9325, 0.4255, 0.7673], ["O", 0.8229, 0.9643, 0.7802], ["Al", 0.2727, 0.9953, 0.5356], ["O", 0.1522, 0.6518, 0.353], ["Er", 0.1025, 0.5191, 0.66], ["Er", 0.3179, 0.1317, 0.3034], ["O", 0.6666, 0.2926, 0.7048], ["O", 0.0168, 0.0783, 0.4171], ["O", 0.134, 0.9845, 0.2608], ["O", 0.2842, 0.3461, 0.7897], ["O", 0.1353, 0.2724, 0.4898], ["Er", 0.1138, 0.8148, 0.2895], ["O", 0.1508, 0.0706, 0.7607], ["Al", 0.7459, 0.8059, 0.2976], ["O", 0.9436, 0.8772, 0.8304], ["O", 0.7661, 0.5353, 0.6945], ["Er", 0.0516, 0.9131, 0.4693], ["O", 0.9714, 0.7251, 0.3549], ["O", 0.2048, 0.8814, 0.6856], ["O", 0.9441, 0.7628, 0.7297], ["O", 0.7405, 0.9734, 0.3954], ["Er", 0.8523, 0.2412, 0.3423], ["Er", 0.0088, 0.0509, 0.273], ["O", 0.6818, 0.2144, 0.3843], ["H", 0.4226, 0.5228, 0.2623], ["H", 0.8103, 0.088, 0.259], ["H", 0.3041, 0.7726, 0.2611], ["H", 0.8302, 0.828, 0.2101], ["H", 0.4751, 0.3763, 0.9196], ["H", 0.2095, 0.5942, 0.8579], ["H", 0.8505, 0.0609, 0.9129], ["H", 0.6672, 0.8325, 0.8601]]}, "definitions": "The barrier for holes is the channel's valence edge less the insulator's, and that for electrons is the insulator's conduction edge less the channel's. By our own rule, the glass's valence edge passes over one filled level for every 20 anions, which in oxides usually puts it 0.2 to 0.7 eV under the highest, and with nitrogen can put it further. Its conduction edge passes over up to as many empty levels that are spread over fewer than ten atoms.", "run_times": ["r²SCAN and HSE06 on the channel in our DFT code, 2 runs (3 to 12 atoms): 17 to 235 s each on 16 vCPUs (AMD EPYC, Intel Xeon).", "melt, quench and vibrations of the glass with PET-MAD, 6 runs (110 atoms): 2,322 to 3,211 s each on 4 vCPUs (AMD EPYC).", "r²SCAN relaxation of the glass in our DFT code, 6 runs (110 atoms): 105 to 1,560 s each on 16 vCPUs (AMD EPYC, Intel Xeon).", "levels of the glass in our DFT code, once with HSE06 and twice with dielectric-dependent PBE0, 6 runs (110 atoms): 203 to 401 s each on 16 vCPUs (AMD EPYC, Intel Xeon).", "melt and quench of the film with PET-MAD, 16 runs (162 atoms): 2,057 to 3,717 s each on 4 vCPUs (AMD EPYC).", "relaxation of the sheet on the film with PET-MAD and D3, 16 runs (198 atoms): 492 to 860 s each on 4 vCPUs (AMD EPYC, Intel Xeon).", "r²SCAN+rVV10 relaxation of the stack in our DFT code, 15 runs (198 atoms): 114 to 372 s each on 16 vCPUs (AMD EPYC, Intel Xeon).", "r²SCAN+rVV10 relaxation of the stack in our DFT code, with no result as it stopped with an error, 2 runs: 229 to 234 s each on 16 vCPUs (AMD EPYC)."]}